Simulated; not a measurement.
{"formula": "RbKSnCl4", "space_group": "I4mm", "property": "spin–orbit splittings at the band edges", "method": {"name": "r²SCAN with spin–orbit coupling", "program": "dft", "known_error": "In our tests on 11 semiconductors with no atom heavier than tellurium, r²SCAN's split-off energies were typically 5% under the measured ones (in Carrier and Wei, arXiv:cond-mat/0403409), while its gaps are usually too narrow, and its spin splittings have had only one test against measurement (Sakano et al., arXiv:1205.3005)."}, "notes": ["The bands, and so the gap, were made self-consistent with spin–orbit coupling, with no atom moved.", "Coordinates of k are in the reciprocal axes of the conventional cell.", "The remaining notes are on the crystal's structure and ground state.", "The gap of a halide in r²SCAN+rVV10 is typically 25 to 35% too narrow, by our tests.", "With spin–orbit coupling a gap in r²SCAN+rVV10 is usually too narrow, so it needn't be nearer the real one than the gap without."], "values": {"r²SCAN_gap_without_the_coupling_eV": 1.66, "r²SCAN_gap_with_the_coupling_eV": 1.47, "valence_top_at": "zone-boundary point k = (0.5, 0.5, 0)", "conduction_bottom_at": "near k = (0.5, 0.49, 0.07)", "valence_spin_splitting_meV": 0, "valence_spin_splitting_coefficient_α_eV_Å": 0.2, "conduction_spin_splitting_meV": 10, "conduction_spin_splitting_coefficient_α_eV_Å": 0.48}, "structure": {"cell": {"a": 5.456, "c": 16.166}, "sites": [["Rb", "2a", 0, 0, 0], ["K", "2a", 0, 0, 0.2747], ["Sn", "2a", 0, 0, 0.6386], ["Cl", "2a", 0, 0, 0.4609], ["Cl", "2a", 0, 0, 0.8056], ["Cl", "4b", 0, 0.5, 0.1452]], "relaxed_in": "r²SCAN+rVV10", "starting_structure": "a calculated one from the Alexandria database"}, "ground_state": {"method": "r²SCAN+rVV10", "program": "dft", "energy_above_hull_meV_per_atom": 93, "magnetic_order": "none"}, "notes_on_the_results": {"notes": ["Without the coupling, neither edge is a threefold level that lies clear of the other bands, so no split-off energy is given.", "Spins at the valence edge: the band's two branches lie within 1 meV of each other. Near the zone-boundary point k = (0.5, 0.5, 0) they part by 2αk, with a linear coefficient α of 0.20 eV Å across [0 0 1] and next to nothing along it. The spins circle round the point at right angles to k, in Rashba's pattern. Their component along any one axis makes up at most 52% of their squared length, with each direction of k weighted by its splitting squared. Rashba's pattern makes up 100% of the spins' squared length, with the same weights.", "Spins at the conduction edge: the band's two branches lie 10 meV apart. The edge lies 0.031 Å⁻¹ from the zone-boundary point k = (0.5, 0.5, 0), where time reversal makes them meet, and 1.7 meV lower than the band there. Near that point they part by 2αk, with a linear coefficient α of 0.48 eV Å along [1 1 0], 0.39 along [1 −1 0], and next to nothing at right angles to both. The edge's offset is partly in a direction with less splitting, and parts the levels only as 0.011 Å⁻¹ would at the largest α. The spins turn the opposite way to k as k goes round the point, in Dresselhaus's pattern. Their component along any one axis makes up at most 69% of their squared length, with each direction of k weighted by its splitting squared. The points that are equivalent to it, or nearly, have other axes, and over them all the share is 50%. Rashba's pattern makes up 4% of the spins' squared length, with the same weights."]}, "run_times": {"this_property": ["r²SCAN single point, 2 runs (7 atoms): 8 s (36 k-points) and 12 s (147 k-points) on 4 vCPUs (Intel Xeon).", "r²SCAN single point with band energies, 4 runs (7 atoms, 36 k-points): from 12 s (bands at 6 k-points) to 24 s (bands at 52 k-points) on 4 vCPUs (Intel Xeon), summing to 71 s.", "r²SCAN+SOC single point with band energies (7 atoms, 36 k-points, with a search for the band edges over many further k-points): 18 s on 16 vCPUs (Intel Xeon).", "Together these used 11 vCPU-minutes."]}}